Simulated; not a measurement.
{"step": "Hf(NH2)Cl3* → HfCl3* + NH2*", "face": "HfN(100)", "about": "Part of a network of reactions for the thermal atomic layer deposition of HfN on itself. The slab was cut from the crystal at rev-vdW-DF2's lattice (a = 4.529 Å), and is 6.9 Å thick, with its lowest 50% of atoms held and Hf and N outermost. In rev-vdW-DF2 it had the lowest surface energy of 6 endings with the film's own formula, of 6 low-index faces that aren't polar, each in its smallest cell. In rev-vdW-DF2's tests of this slab with Cl, CO and an adatom, a finer k-mesh than the energies' moved an energy of adsorption by up to 0.02 eV (1.1%), a wider cell (where the site was the same) by 0.01 eV (0.6%), and more held layers by 0.07 eV (3.0%), where the percentages are of those energies' mean size. Its low work function can bring the program's warning of density in the vacuum, but 7.5 Å more vacuum moved the energies of NH₃, NH₂ and Br by at most 0.001 eV (0.1% of their binding). Vibrations are taken on a rigid slab, so by the reduced mass the stretch of a bond to one of its N, other than H's, can be a quarter or more too low.", "method": "Plane-wave PAW DFT in our DFT code. rev-vdW-DF2 made the structures and vibrations, from starts that learned potentials proposed, and r²SCAN+rVV10, optB88-vdW and RPBE are single points on those structures. optB88-vdW is close kin to rev-vdW-DF2, so their agreement shows little, and RPBE has no dispersion, so it binds large fragments too weakly. A star marks what is adsorbed. Each fragment is alone in its cell on a clean face, where a film that grows is crowded and rough. Energies are electronic, with no zero-point energy unless they say so. The slab is Hf40N40, with its lowest 40 atoms held, in a cell of 1.03 nm² by 22.5 Å, with a dipole correction. Its k-mesh is 2×2 shifted for structures and 3×3 for energies, which are extrapolated from a Gaussian smearing of 0.2 eV. Each energy had a search for lower electronic states. rev-vdW-DF2's also tested for a magnet, and the other methods have spin only where it found one. Wavenumbers are with the slab held still, so by the reduced mass the stretch of a bond to one of its atoms is too low, by up to about half where that atom is much the lighter. Reactants and products are each at their lowest found, and apart, from runs that aren't among those timed here. Atoms count as bonded within 1.22 times the sum of their covalent radii plus 0.1 Å, and hollows of different stacking aren't told apart.", "search": "The learned potential PET-MAD began 18 scans and 40 guesses with the bonds half made, and refined the lowest, which it also tried at 24 other places. Another learned potential climbed from 32 copies of the lowest tops. DFT tried 1 of the lowest paths, and a lower one may exist. Moves between sites and conformers are taken to be faster than the step. One calculator jumped between all these structures, which is the likely cause of any warning on its trajectory's energy.", "known_errors": ["Against 15 barriers of small molecules on Ru, Rh, Ir and NiAl, derived from measurements (three are those of functionals that match molecular beams, one of them RPBE), the mean absolute error was 0.41 eV (46% of the mean size) in rev-vdW-DF2, 0.50 (55%) in r²SCAN+rVV10, 0.35 (39%) in optB88-vdW and 0.16 (18%) in RPBE. On average rev-vdW-DF2 put the 7 from the gas 0.56 eV (77%) too low, the 5 splittings on the surface 0.29 eV (31%) too low and the 3 recombinations 0.28 eV (22%) too high. In rev-vdW-DF2, 29 differences between them of over 0.2 eV (0.87 on average) were 58% off, and 86% had the right sign. So rev-vdW-DF2 missed our pass mark (0.2 eV and 25%, with differences under 50% off and 85% right in sign). RPBE met it. Trends between faces are barely tested. No measured case had a halogen, a precursor or a large ligand, or was on Mo or a silicide.", "In all 26 whole reactions that were checked against tabulated enthalpies (of metal halides, carbonyls and RuO₄), all four methods put the way from the gaseous precursor to the film too far uphill, by a mean 1.6 to 1.9 eV a molecule (47% to 57% of the mean size). Their spread doesn't show this error, and how it's shared among the steps is unknown.", "A random 162 steps were searched again on PET-MAD alone, about three times as hard and from another seed. In rev-vdW-DF2 its top was over 0.1 eV lower (about 14% of a typical barrier) in 24, and that much higher in 11. Only 10 of the lower ones were converged saddles that lead to the products, and those were at most 0.5 eV lower.", "As a test of the program alone, VASP made r²SCAN+rVV10 single points on the same structures for 1099 steps of smaller fragments without spin. Its barriers differed from our DFT code's by a mean 0.004 eV (0.6% of their mean size), and by at most 0.03."], "outcome": "The top is a saddle that was converged on DFT's forces, with a negative curvature along its mode. DFT relaxations from its two sides gave the structures before and after it. Those could stop at 0.05 eV/Å, so either may be a shelf and no true minimum.", "top_above_the_reactants_eV": {"rev-vdW-DF2": 1.55, "r²SCAN+rVV10": 1.62, "optB88-vdW": 1.52, "RPBE": 1.56, "range": "0.10 eV, 6% of their mean size (0.10 eV without RPBE)"}, "reaction_energy_eV": {"rev-vdW-DF2": 1.43, "r²SCAN+rVV10": 1.31, "optB88-vdW": 1.38, "RPBE": 1.31, "range": "0.12 eV, 9% of their mean size (0.12 eV without RPBE)", "signs": "agree"}, "rates": {"about": "By transition-state theory, at kT/h over the highest in free energy of the top and the two sides, with no tunnelling, diffusion or count of equivalent paths. Where two fragments meet, a constant is per site, and is to be multiplied by both coverages. The adsorbate's atoms vibrate harmonically on a rigid slab, with imaginary modes and those under 50 cm⁻¹ raised to that, which understates the entropy of what is loosely bound.", "°C": [200, 300, 400], "forward": {"rev-vdW-DF2_zero_point_change_to_the_top_eV": -0.02, "rev-vdW-DF2_prefactor_over_the_top_at_300_°C_per_s": "9.7e+12", "log10_rate_constant_per_s": {"rev-vdW-DF2": [-3.3, -0.4, 1.6], "r²SCAN+rVV10": [-4.0, -1.0, 1.1], "optB88-vdW": [-3.0, -0.2, 1.8], "RPBE": [-3.4, -0.5, 1.5], "range": [1.0, 0.8, 0.7], "range_without_RPBE": [1.0, 0.8, 0.7]}}, "backward": {"rev-vdW-DF2_zero_point_change_to_the_top_eV": -0.01, "rev-vdW-DF2_prefactor_over_the_top_at_300_°C_per_s": "4.4e+12", "log10_rate_constant_per_s": {"rev-vdW-DF2": [11.5, 11.7, 11.9], "r²SCAN+rVV10": [9.5, 10.1, 10.5], "optB88-vdW": [11.3, 11.5, 11.7], "RPBE": [10.2, 10.6, 10.9], "range": [2.0, 1.6, 1.4], "range_without_RPBE": [2.0, 1.6, 1.4]}}}, "in_rev-vdW-DF2": {"apart": {"Hf(NH2)Cl3*": "Hf to 4 Hf and 1 N; Cl to 1 Hf (×3); N to 1 Hf", "HfCl3*": "Hf to 4 Hf and 1 N; Cl to 1 Hf (×3)", "NH2*": "N to 2 Hf"}, "along_the_path": {"before": {"eV_against_the_top_on_the_structures_mesh": -1.53, "parting_Hf1–N5_Å": 2.18, "bonded": "Hf to 4 Hf and 1 N; Cl to 1 Hf (×3); N to 1 Hf"}, "top": {"eV_against_the_top_on_the_structures_mesh": 0.0, "parting_Hf1–N5_Å": 3.26, "bonded": "Hf to 4 Hf and 1 N; Cl to 1 Hf (×3); N to 2 Hf"}, "after": {"eV_against_the_top_on_the_structures_mesh": -0.06, "parting_Hf1–N5_Å": 3.78, "bonded": "Hf to 4 Hf and 1 N; Cl to 1 Hf (×3); N to 2 Hf"}}, "at_the_top": {"bonds_to_the_slab_Å": {"Hf1–N(s)": [2.13], "Hf1–Hf(s)": [3.04, 3.08, 3.19, 3.22], "Cl2–Hf(s)": [2.67], "Cl3–Hf(s)": [2.6], "Cl4–Hf(s)": [2.65], "N5–Hf(s)": [2.32, 2.51]}, "own_bonds_Å": {"Hf1–Cl2": 2.47, "Hf1–Cl3": 2.5, "Hf1–Cl4": 2.5, "N5–H6": 1.03, "N5–H7": 1.03}, "bader_charge_e": -1.15, "bader_charges_e": {"Hf1": 1.62, "Cl2": -0.72, "Cl3": -0.7, "Cl4": -0.72, "N5": -1.28, "H6": 0.33, "H7": 0.32}, "work_function_eV": {"clean": 2.87, "with_it": 3.24}, "d_band_centre_of_the_bonded_atoms_when_clean_eV": 1.44, "largest_move_of_a_slab_atom_Å": 0.2, "wavenumbers_cm-1": "126i 55 62 83 103 112 151 158 166 191 223 258 274 284 377 546 685 758 1487 3325 3418", "structure_Å": "Hf1 0.00 0.00 2.11; Cl2 -1.14 -2.13 2.62; Cl3 2.25 -0.99 2.59; Cl4 0.98 2.24 2.63; N5 -3.21 0.53 1.88; H6 -3.08 -0.30 2.47; H7 -3.50 1.30 2.51; Hf(s) -1.94 1.04 0.01; Hf(s) -0.87 -2.03 -0.04; Hf(s) 2.22 -0.99 0.00; Hf(s) 1.15 2.10 -0.01; N(s) 0.16 0.04 -0.01; Hf(s) -4.82 0.06 0.02"}}, "run_times": ["a search for a fragment's poses with the learned potential PET-MAD (87 atoms): 464 s on 16 vCPUs (Intel Xeon).", "a search for a step's saddles with the learned potential PET-MAD (87 atoms): 1,359 s on 16 vCPUs (Intel Xeon).", "rev-vdW-DF2 search for a saddle and its ends in our DFT code, with the learned potential PET-MAD choosing the steps (87 atoms): 1,834 s on 16 vCPUs (Intel Xeon).", "rev-vdW-DF2 relaxation of a slab in our DFT code (80 atoms): 41 s on 16 vCPUs (AMD EPYC).", "rev-vdW-DF2 single point on a slab in our DFT code, with a search for lower electronic states, 3 runs (80 to 87 atoms): 29 to 581 s each on 16 vCPUs (AMD EPYC).", "r²SCAN+rVV10 single point on a slab in our DFT code, with a search for lower electronic states, 2 runs (80 to 87 atoms): 356 to 399 s each on 16 vCPUs (Intel Xeon).", "optB88-vdW single point on a slab in our DFT code, with a search for lower electronic states, 2 runs (80 to 87 atoms): 145 to 164 s each on 16 vCPUs (Intel Xeon).", "RPBE single point on a slab in our DFT code, with a search for lower electronic states, 2 runs (80 to 87 atoms): 51 to 99 s each on 16 vCPUs (AMD EPYC, Intel Xeon).", "searches for saddles and their ends with a learned potential, and not DFT (87 atoms): 26 s on one shared H100.", "rev-vdW-DF2 force constants of an adsorbate by finite differences in our DFT code, 2 runs (87 atoms): 534 to 962 s each on 16 vCPUs (AMD EPYC, Intel Xeon)."]}